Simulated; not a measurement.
{"formula": "C12H9BrO", "space_group": "Cc", "property": "band gap", "method": {"name": "HSE06, without phonons or spin–orbit coupling, but for the values that name the coupling", "program": "dft", "known_error": "In our tests on crystals of molecules or rare-gas atoms, HSE06's gap was 2 to 4.6 eV narrower than our G₀W₀'s and 3.8 narrower than one measured band gap, though 0.3 above one edge of absorption."}, "notes": ["HSE06's band edges were sought on its k-mesh, at points where the ground state's bands lie at or near their edges, and where its own levels pointed to a narrower gap. So a place that symmetry doesn't fix is usually taken from those bands, and is only rough.", "Coordinates of k are in the reciprocal axes of the conventional cell."], "values": {"band_gap_eV": 4.36, "gap_type": "indirect, but nearly direct", "valence_top_at": "near k = (1.17, 0, −0.37)", "conduction_bottom_at": "zone-boundary point k = (1, 0, 0)", "least_direct_gap_eV": 4.39, "least_direct_gap_at": "zone-boundary point k = (1, 0, 0)", "band_gap_with_spin_orbit_eV": 4.36}, "structure": {"cell": {"a": 23.532, "b": 7.329, "c": 5.692, "beta": 98.56}, "sites": [["C", "4a", 0, 0.1581, 0], ["C", "4a", 0.0164, 0.2429, 0.2182], ["C", "4a", 0.119, 0.2394, 0.2291], ["C", "4a", 0.12, 0.3249, 0.0113], ["C", "4a", 0.1692, 0.1683, 0.3569], ["C", "4a", 0.172, 0.3406, 0.9237], ["C", "4a", 0.2211, 0.1853, 0.2704], ["C", "4a", 0.2218, 0.2718, 0.0538], ["C", "4a", 0.402, 0.25, 0.5136], ["C", "4a", 0.4193, 0.1648, 0.7308], ["C", "4a", 0.4425, 0.3372, 0.3982], ["C", "4a", 0.4766, 0.1679, 0.8344], ["H", "4a", 0.0315, 0.0874, 0.913], ["H", "4a", 0.0814, 0.3822, 0.9115], ["H", "4a", 0.1673, 0.1017, 0.5254], ["H", "4a", 0.1734, 0.4081, 0.7558], ["H", "4a", 0.26, 0.1304, 0.371], ["H", "4a", 0.3572, 0.249, 0.4335], ["H", "4a", 0.3884, 0.0943, 0.8211], ["H", "4a", 0.4294, 0.4043, 0.229], ["H", "4a", 0.4903, 0.1042, 1.0053], ["O", "4a", 0.0715, 0.2302, 0.3418], ["Br", "4a", 0.2922, 0.2967, 0.9303]], "relaxed_in": "r²SCAN+rVV10", "starting_structure": "a measured one from the Crystallography Open Database"}, "ground_state": {"method": "r²SCAN+rVV10", "program": "dft", "energy_above_hull_meV_per_atom": 220, "band_gap_eV": 3.57, "magnetic_order": "none"}, "notes_on_the_results": {"notes": ["Spin–orbit coupling doesn't change the gap in r²SCAN on this structure, and so is taken not to change HSE06's.", "The remaining notes are on the crystal's structure and ground state.", "Its volume ends 5% smaller than in the measured structure from which it began. The calculation leaves out thermal and zero-point expansion."]}, "run_times": {"this_property": ["HSE06 single point with band energies (46 atoms, 12 k-points, bands at 8 k-points): 33 s on 16 vCPUs (AMD EPYC).", "r²SCAN single point (46 atoms, 20 k-points): 28 s on 4 vCPUs (Intel Xeon).", "r²SCAN single point (46 atoms, 96 k-points): 18 s on 16 vCPUs (AMD EPYC).", "r²SCAN single point with band energies, 2 runs (46 atoms, 20 k-points): 17 s (bands at 44 k-points) and 23 s (bands at 56 k-points) on 16 vCPUs (AMD EPYC).", "r²SCAN+SOC single point with band energies (46 atoms, 20 k-points, with a search for the band edges over many further k-points): 75 s on 16 vCPUs (AMD EPYC).", "Together these used 46 vCPU-minutes.", "Of these, the runs added for a study of the band edges with spin–orbit coupling (methods run: r²SCAN, r²SCAN+SOC) used 37 vCPU-minutes.", "A calculation may also rest on runs that weren't added for it."]}}